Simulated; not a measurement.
{"formula": "Sc2Co3Si5", "space_group": "C2/c", "property": "electric field gradients and quadrupole couplings", "method": {"name": "r²SCAN", "program": "dft", "known_error": "In our tests on 74 crystals, none a known magnet or with a U, 83 quadrupole couplings lay typically 10% from the measured ones, but small ones can be far off, and in four salts with nearly degenerate d orbitals Fe's Mössbauer splittings were mostly 1.6 to 3 times too large."}, "notes": ["The gradients are for atoms at rest. Vzz is the tensor's principal value of largest size. A coupling is the size of eQVzz/h, for the isotope's tabulated quadrupole moment Q (Stone, IAEA, INDC(NDS)-0833, 2021). A site's number counts its element's sites in the structure's order.", "The gradients are those of the magnetic state, whose order, uneven filling of the orbitals or slight distortion can give a site a gradient or an asymmetry that the structure's symmetry forbids. Where it makes a site's atoms differ, the largest is given. An NQR line leaves out the hyperfine field of that order, which would split it.", "The remaining notes are on the crystal's structure and ground state.", "r²SCAN can give a metal moments that are too large, or that the real one lacks, and can choose the wrong order."], "caution": "Some of these results are doubtful; see the notes after them.", "values": {"sites": {"Sc": {"Vzz_1e21_V_per_m2": -1.02, "asymmetry": 0.88, "Vzz_axis": "at 89° to its shortest bond (to Si)", "isotope": "45Sc", "quadrupole_coupling_size_MHz": 5.43, "highest_NQR_line_MHz": 1.07}, "Co1": {"Vzz_1e21_V_per_m2": 1.9, "asymmetry": 0.99, "isotope": "59Co", "quadrupole_coupling_size_MHz": 19.3, "highest_NQR_line_MHz": 3.7}, "Co2": {"Vzz_1e21_V_per_m2": -3.8, "asymmetry": 0.7, "isotope": "59Co", "quadrupole_coupling_size_MHz": 38.6, "highest_NQR_line_MHz": 7.84}, "Si1": {"Vzz_1e21_V_per_m2": -3.2, "asymmetry": 0.43}, "Si2": {"Vzz_1e21_V_per_m2": -2.03, "asymmetry": 0.07}, "Si3": {"Vzz_1e21_V_per_m2": 5.27, "asymmetry": 0.56}, "Si4": {"Vzz_1e21_V_per_m2": -4.59, "asymmetry": 0.15}}}, "structure": {"cell": {"a": 10.365, "b": 11.144, "c": 5.315, "beta": 118.02}, "sites": [["Sc", "8f", 0.2314, 0.1402, 0.2346], ["Co", "4e", 0, 0.5024, 0.25], ["Co", "8f", 0.0961, 0.1401, 0.6283], ["Si", "4e", 0, 0.0145, 0.25], ["Si", "4e", 0, 0.2729, 0.25], ["Si", "4e", 0, 0.7094, 0.25], ["Si", "8f", 0.1697, 0.4042, 0.1698]], "relaxed_in": "r²SCAN", "starting_structure": "a calculated one from the Materials Project"}, "ground_state": {"method": "r²SCAN", "program": "dft", "energy_above_hull_meV_per_atom": 0, "magnetic_order": "antiferromagnetic", "kind_of_order_is_decided_in_this_method": false}, "notes_on_the_results": {"notes": ["At Co1, Co2, Si1, Si2, Si3 and Si4, a coarser mesh of k-points may change the gradient by up to a quarter, or by 0.04 × 10²¹ V/m² where it is small.", "Where the asymmetry is near 1, Vzz's sign and axis say little.", "The remaining notes are on the crystal's structure and ground state.", "The crystal's relaxation began in space group Ibam with 20 atoms in the primitive cell, and didn't keep that symmetry.", "The magnetic order is undecided, since the lowest states are too close to rank with confidence."]}, "run_times": {"this_property": ["r²SCAN single point with electric field gradients, 2 runs (40 atoms, spin-polarised): 2.3 min (108 k-points) and 5.6 min (180 k-points) on 16 vCPUs (Intel Xeon)."]}}